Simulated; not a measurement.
{"series": "dissociative adsorption, as the face changes (reaction: GeH₄(g) → GeH₃* + H*; crystal: GaN; cover of the other sites: none)", "what_changes": "the face", "about": "These values are gathered from the members' own records, and the series may have further members that aren't given here. A pair of members is compared in the methods that have both. The methods disagree on it if two put it in opposite orders, each by more than any stated margin, and it's otherwise too close to tell if one is within that margin. Signs are counted likewise. A percentage is null where the mean size is within the margin. Agreement between methods doesn't show that they're right.", "quantities": [{"quantity": "the barrier from the lowest earlier minimum on the surface to the saddle, in eV", "methods_and_checks": ["Plane-wave PAW DFT on slabs in the DFT code, with no zero-point terms. A learned potential proposed the structures, r²SCAN+rVV10 converged them, and any other method is a single point on those. This sort of step missed our check against measurements. Against 3 measured activation energies of hydrides' and HCl's sticking on Si(001) and Ge(001), with zero-point terms added and the lowest of our mechanisms for each, r²SCAN+rVV10 was off by 0.33 eV on average (98% of their mean size), and too low in each. On the same structures the error was 0.26 eV (77%) in HSE06-D3(BJ), 0.21 eV (62%) in rev-vdW-DF2, 0.19 eV (57%) in RPBE. An apparent activation energy of sticking is only a rough measure of the saddle's energy from the gas. RPBE has no dispersion term, so can put a state that dispersion binds, as it does a large adsorbed molecule, far too high. The methods' agreement is therefore also counted without it."], "members": [{"member": "(000-1)-2×2 with metal adatoms, at an adatom and the nearest rest atom (bare Ga and bare N)", "note": "A path with no barrier was found."}, {"member": "(0001)-2×2 with metal adatoms, at an adatom and the nearest rest atom (bare Ga and bare Ga)", "r²SCAN+rVV10": 0.59, "HSE06-D3(BJ)": 0.58, "rev-vdW-DF2": 0.54, "RPBE": 0.63}, {"member": "(10-10), at two bonded surface atoms (bare Ga and bare N)", "note": "Its reaction energy is for the product in which GeH₃ goes to the Ga atom and H to the N atom, and its other values are for a path on which GeH₃ goes to the N atom and H to the Ga atom.", "r²SCAN+rVV10": 0.42, "HSE06-D3(BJ)": 0.35, "rev-vdW-DF2": 0.45, "RPBE": 0.49, "ωB97M-V": 0.45}], "agreement": {"margin": 0.03, "all methods but RPBE": {"on_each_member's_sign": {"agree": 2, "disagree": 0}, "on_each_pair's_order": {"agree": 1, "disagree": 0}}, "all methods": {"on_each_member's_sign": {"agree": 2, "disagree": 0}, "on_each_pair's_order": {"agree": 1, "disagree": 0}}, "HSE06-D3(BJ) against r²SCAN+rVV10": {"on_each_member's_sign": {"agree": 2, "disagree": 0}, "on_each_pair's_order": {"agree": 1, "disagree": 0}, "mean_difference": -0.04, "mean_absolute_difference_as_percent_of_the_mean_size": 7.9, "mean_absolute_difference_in_changes_between_members_as_percent_of_their_mean_size": 35.3}, "rev-vdW-DF2 against r²SCAN+rVV10": {"on_each_member's_sign": {"agree": 2, "disagree": 0}, "on_each_pair's_order": {"agree": 1, "disagree": 0}, "mean_difference": -0.01, "mean_absolute_difference_as_percent_of_the_mean_size": 7.9, "mean_absolute_difference_in_changes_between_members_as_percent_of_their_mean_size": 47.1}, "RPBE against r²SCAN+rVV10": {"on_each_member's_sign": {"agree": 2, "disagree": 0}, "on_each_pair's_order": {"agree": 1, "disagree": 0}, "mean_difference": 0.055, "mean_absolute_difference_as_percent_of_the_mean_size": 10.9, "mean_absolute_difference_in_changes_between_members_as_percent_of_their_mean_size": 17.6}}}, {"quantity": "the largest rise on the whole way from the reactants to the products, any desorption included, in eV", "methods_and_checks": ["Plane-wave PAW DFT on slabs in the DFT code, with no zero-point terms. A learned potential proposed the structures, r²SCAN+rVV10 converged them, and any other method is a single point on those. This sort of step missed our check against measurements. Against 3 measured activation energies of hydrides' and HCl's sticking on Si(001) and Ge(001), with zero-point terms added and the lowest of our mechanisms for each, r²SCAN+rVV10 was off by 0.33 eV on average (98% of their mean size), and too low in each. On the same structures the error was 0.26 eV (77%) in HSE06-D3(BJ), 0.21 eV (62%) in rev-vdW-DF2, 0.19 eV (57%) in RPBE. An apparent activation energy of sticking is only a rough measure of the saddle's energy from the gas. RPBE has no dispersion term, so can put a state that dispersion binds, as it does a large adsorbed molecule, far too high. The methods' agreement is therefore also counted without it."], "members": [{"member": "(000-1)-2×2 with metal adatoms, at an adatom and the nearest rest atom (bare Ga and bare N)", "note": "A path with no barrier was found. The rise from the adsorbed complex is unknown."}, {"member": "(0001)-2×2 with metal adatoms, at an adatom and the nearest rest atom (bare Ga and bare Ga)", "r²SCAN+rVV10": 0.59, "HSE06-D3(BJ)": 0.58, "rev-vdW-DF2": 0.54, "RPBE": 0.75}, {"member": "(10-10), at two bonded surface atoms (bare Ga and bare N)", "note": "Its reaction energy is for the product in which GeH₃ goes to the Ga atom and H to the N atom, and its other values are for a path on which GeH₃ goes to the N atom and H to the Ga atom.", "r²SCAN+rVV10": 0.42, "HSE06-D3(BJ)": 0.35, "rev-vdW-DF2": 0.45, "RPBE": 0.57, "ωB97M-V": 0.45}], "agreement": {"margin": 0.03, "all methods but RPBE": {"on_each_member's_sign": {"agree": 2, "disagree": 0}, "on_each_pair's_order": {"agree": 1, "disagree": 0}}, "all methods": {"on_each_member's_sign": {"agree": 2, "disagree": 0}, "on_each_pair's_order": {"agree": 1, "disagree": 0}}, "HSE06-D3(BJ) against r²SCAN+rVV10": {"on_each_member's_sign": {"agree": 2, "disagree": 0}, "on_each_pair's_order": {"agree": 1, "disagree": 0}, "mean_difference": -0.04, "mean_absolute_difference_as_percent_of_the_mean_size": 7.9, "mean_absolute_difference_in_changes_between_members_as_percent_of_their_mean_size": 35.3}, "rev-vdW-DF2 against r²SCAN+rVV10": {"on_each_member's_sign": {"agree": 2, "disagree": 0}, "on_each_pair's_order": {"agree": 1, "disagree": 0}, "mean_difference": -0.01, "mean_absolute_difference_as_percent_of_the_mean_size": 7.9, "mean_absolute_difference_in_changes_between_members_as_percent_of_their_mean_size": 47.1}, "RPBE against r²SCAN+rVV10": {"on_each_member's_sign": {"agree": 2, "disagree": 0}, "on_each_pair's_order": {"agree": 1, "disagree": 0}, "mean_difference": 0.155, "mean_absolute_difference_as_percent_of_the_mean_size": 30.7, "mean_absolute_difference_in_changes_between_members_as_percent_of_their_mean_size": 5.9}}}, {"quantity": "the saddle's energy from the gas, in eV", "methods_and_checks": ["Plane-wave PAW DFT on slabs in the DFT code, with no zero-point terms. A learned potential proposed the structures, r²SCAN+rVV10 converged them, and any other method is a single point on those. This sort of step missed our check against measurements. Against 3 measured activation energies of hydrides' and HCl's sticking on Si(001) and Ge(001), with zero-point terms added and the lowest of our mechanisms for each, r²SCAN+rVV10 was off by 0.33 eV on average (98% of their mean size), and too low in each. On the same structures the error was 0.26 eV (77%) in HSE06-D3(BJ), 0.21 eV (62%) in rev-vdW-DF2, 0.19 eV (57%) in RPBE. An apparent activation energy of sticking is only a rough measure of the saddle's energy from the gas. RPBE has no dispersion term, so can put a state that dispersion binds, as it does a large adsorbed molecule, far too high. The methods' agreement is therefore also counted without it."], "members": [{"member": "(000-1)-2×2 with metal adatoms, at an adatom and the nearest rest atom (bare Ga and bare N)", "note": "A path with no barrier was found."}, {"member": "(0001)-2×2 with metal adatoms, at an adatom and the nearest rest atom (bare Ga and bare Ga)", "r²SCAN+rVV10": 0.01, "HSE06-D3(BJ)": -0.09, "rev-vdW-DF2": 0.1, "RPBE": 0.75}, {"member": "(10-10), at two bonded surface atoms (bare Ga and bare N)", "note": "Its reaction energy is for the product in which GeH₃ goes to the Ga atom and H to the N atom, and its other values are for a path on which GeH₃ goes to the N atom and H to the Ga atom.", "r²SCAN+rVV10": -0.05, "HSE06-D3(BJ)": -0.19, "rev-vdW-DF2": 0.06, "RPBE": 0.57, "ωB97M-V": -0.01}], "agreement": {"margin": 0.03, "all methods but RPBE": {"on_each_member's_sign": {"agree": 0, "disagree": 2}, "on_each_pair's_order": {"agree": 1, "disagree": 0}}, "all methods": {"on_each_member's_sign": {"agree": 0, "disagree": 2}, "on_each_pair's_order": {"agree": 1, "disagree": 0}}, "HSE06-D3(BJ) against r²SCAN+rVV10": {"on_each_member's_sign": {"agree": 1, "disagree": 0, "too_close_to_tell": 1}, "on_each_pair's_order": {"agree": 1, "disagree": 0}, "mean_difference": -0.12, "mean_absolute_difference_as_percent_of_the_mean_size": 400.0, "mean_absolute_difference_in_changes_between_members_as_percent_of_their_mean_size": 66.7}, "rev-vdW-DF2 against r²SCAN+rVV10": {"on_each_member's_sign": {"agree": 0, "disagree": 1, "too_close_to_tell": 1}, "on_each_pair's_order": {"agree": 1, "disagree": 0}, "mean_difference": 0.1, "mean_absolute_difference_as_percent_of_the_mean_size": 333.3, "mean_absolute_difference_in_changes_between_members_as_percent_of_their_mean_size": 33.3}, "RPBE against r²SCAN+rVV10": {"on_each_member's_sign": {"agree": 0, "disagree": 1, "too_close_to_tell": 1}, "on_each_pair's_order": {"agree": 1, "disagree": 0}, "mean_difference": 0.68, "mean_absolute_difference_as_percent_of_the_mean_size": 2266.7, "mean_absolute_difference_in_changes_between_members_as_percent_of_their_mean_size": 200.0}}}, {"quantity": "the adsorption energy, in eV", "methods_and_checks": ["Plane-wave PAW DFT on slabs in the DFT code, with no zero-point terms. A learned potential proposed the structures, r²SCAN+rVV10 converged them, and any other method is a single point on those. This sort of step missed our check against measurements. Against 3 measured activation energies of hydrides' and HCl's sticking on Si(001) and Ge(001), with zero-point terms added and the lowest of our mechanisms for each, r²SCAN+rVV10 was off by 0.33 eV on average (98% of their mean size), and too low in each. On the same structures the error was 0.26 eV (77%) in HSE06-D3(BJ), 0.21 eV (62%) in rev-vdW-DF2, 0.19 eV (57%) in RPBE. An apparent activation energy of sticking is only a rough measure of the saddle's energy from the gas. RPBE has no dispersion term, so can put a state that dispersion binds, as it does a large adsorbed molecule, far too high. The methods' agreement is therefore also counted without it."], "members": [{"member": "(000-1)-2×2 with metal adatoms, at an adatom and the nearest rest atom (bare Ga and bare N)", "r²SCAN+rVV10": -0.53, "HSE06-D3(BJ)": -0.67, "rev-vdW-DF2": -0.41, "RPBE": 0.02}, {"member": "(0001)-2×2 with metal adatoms, at an adatom and the nearest rest atom (bare Ga and bare Ga)", "r²SCAN+rVV10": -0.58, "HSE06-D3(BJ)": -0.67, "rev-vdW-DF2": -0.44, "RPBE": 0.11}, {"member": "(10-10), at two bonded surface atoms (bare Ga and bare N)", "note": "Its reaction energy is for the product in which GeH₃ goes to the Ga atom and H to the N atom, and its other values are for a path on which GeH₃ goes to the N atom and H to the Ga atom.", "r²SCAN+rVV10": -0.47, "HSE06-D3(BJ)": -0.54, "rev-vdW-DF2": -0.39, "RPBE": 0.08, "ωB97M-V": -0.46}], "agreement": {"margin": 0.03, "all methods but RPBE": {"on_each_member's_sign": {"agree": 3, "disagree": 0}, "on_each_pair's_order": {"agree": 1, "disagree": 0, "too_close_to_tell": 2}}, "all methods": {"on_each_member's_sign": {"agree": 0, "disagree": 2, "too_close_to_tell": 1}, "on_each_pair's_order": {"agree": 0, "disagree": 1, "too_close_to_tell": 2}}, "HSE06-D3(BJ) against r²SCAN+rVV10": {"on_each_member's_sign": {"agree": 3, "disagree": 0}, "on_each_pair's_order": {"agree": 2, "disagree": 0, "too_close_to_tell": 1}, "mean_difference": -0.1, "mean_absolute_difference_as_percent_of_the_mean_size": 19.0, "mean_absolute_difference_in_changes_between_members_as_percent_of_their_mean_size": 63.6}, "rev-vdW-DF2 against r²SCAN+rVV10": {"on_each_member's_sign": {"agree": 3, "disagree": 0}, "on_each_pair's_order": {"agree": 1, "disagree": 0, "too_close_to_tell": 2}, "mean_difference": 0.113, "mean_absolute_difference_as_percent_of_the_mean_size": 21.5, "mean_absolute_difference_in_changes_between_members_as_percent_of_their_mean_size": 54.5}, "RPBE against r²SCAN+rVV10": {"on_each_member's_sign": {"agree": 0, "disagree": 2, "too_close_to_tell": 1}, "on_each_pair's_order": {"agree": 1, "disagree": 1, "too_close_to_tell": 1}, "mean_difference": 0.597, "mean_absolute_difference_as_percent_of_the_mean_size": 113.3, "mean_absolute_difference_in_changes_between_members_as_percent_of_their_mean_size": 127.3}}}, {"quantity": "the reaction energy, in eV", "methods_and_checks": ["Plane-wave PAW DFT on slabs in the DFT code, with no zero-point terms. A learned potential proposed the structures, r²SCAN+rVV10 converged them, and any other method is a single point on those. This sort of step missed our check against measurements. Against 3 measured activation energies of hydrides' and HCl's sticking on Si(001) and Ge(001), with zero-point terms added and the lowest of our mechanisms for each, r²SCAN+rVV10 was off by 0.33 eV on average (98% of their mean size), and too low in each. On the same structures the error was 0.26 eV (77%) in HSE06-D3(BJ), 0.21 eV (62%) in rev-vdW-DF2, 0.19 eV (57%) in RPBE. An apparent activation energy of sticking is only a rough measure of the saddle's energy from the gas. RPBE has no dispersion term, so can put a state that dispersion binds, as it does a large adsorbed molecule, far too high. The methods' agreement is therefore also counted without it."], "members": [{"member": "(000-1)-2×2 with metal adatoms, at an adatom and the nearest rest atom (bare Ga and bare N)", "r²SCAN+rVV10": -3.23, "HSE06-D3(BJ)": -3.51, "rev-vdW-DF2": -3.01, "RPBE": -2.79}, {"member": "(0001)-2×2 with metal adatoms, at an adatom and the nearest rest atom (bare Ga and bare Ga)", "r²SCAN+rVV10": -1.7, "HSE06-D3(BJ)": -1.88, "rev-vdW-DF2": -1.5, "RPBE": -0.85}, {"member": "(10-10), at two bonded surface atoms (bare Ga and bare N)", "note": "Its reaction energy is for the product in which GeH₃ goes to the Ga atom and H to the N atom, and its other values are for a path on which GeH₃ goes to the N atom and H to the Ga atom.", "r²SCAN+rVV10": -2.35, "HSE06-D3(BJ)": -2.53, "rev-vdW-DF2": -2.18, "RPBE": -1.74, "ωB97M-V": -2.41}], "agreement": {"margin": 0.03, "all methods but RPBE": {"on_each_member's_sign": {"agree": 3, "disagree": 0}, "on_each_pair's_order": {"agree": 3, "disagree": 0}}, "all methods": {"on_each_member's_sign": {"agree": 3, "disagree": 0}, "on_each_pair's_order": {"agree": 3, "disagree": 0}}, "HSE06-D3(BJ) against r²SCAN+rVV10": {"on_each_member's_sign": {"agree": 3, "disagree": 0}, "on_each_pair's_order": {"agree": 3, "disagree": 0}, "mean_difference": -0.213, "mean_absolute_difference_as_percent_of_the_mean_size": 8.8, "mean_absolute_difference_in_changes_between_members_as_percent_of_their_mean_size": 6.5}, "rev-vdW-DF2 against r²SCAN+rVV10": {"on_each_member's_sign": {"agree": 3, "disagree": 0}, "on_each_pair's_order": {"agree": 3, "disagree": 0}, "mean_difference": 0.197, "mean_absolute_difference_as_percent_of_the_mean_size": 8.1, "mean_absolute_difference_in_changes_between_members_as_percent_of_their_mean_size": 3.3}, "RPBE against r²SCAN+rVV10": {"on_each_member's_sign": {"agree": 3, "disagree": 0}, "on_each_pair's_order": {"agree": 3, "disagree": 0}, "mean_difference": 0.633, "mean_absolute_difference_as_percent_of_the_mean_size": 26.1, "mean_absolute_difference_in_changes_between_members_as_percent_of_their_mean_size": 26.8}}}]}